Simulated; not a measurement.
{"formula": "AgAlP2S6", "space_group": "Fdd2", "property": "point defect", "of": {"defect": "interstitial H"}, "method": {"name": "r²SCAN supercell at one k-point, searched from several starting structures in PBEsol, corrected for its size, and set against HSE06's band edges", "program": "VASP 6.6.1, with our DFT code for the band edges and the permittivity, and pydefect 0.10.1 for the correction"}, "notes": ["Charges from +1 to −1 were calculated, in a supercell of 60 atoms whose images lie 10.8 Å apart. There, at one mean-value k-point, away from Γ, VASP relaxed 14 defect structures with PBEsol, and then, with r²SCAN, the best at each charge that the defect held. A relaxation stops, often at its first step in the second functional, once it is predicted to gain under 4 meV more in the first or 8 meV in the second, and that gain is counted. One that runs out of steps may have up to 50 meV left. The size correction (after Kumagai and Oba) uses a static permittivity of 7.4 to 12.9 by axis.", "Only its likeliest places were calculated, so a lower one may have been missed. Only the nearest neighbours are listed, so longer bonds may be left out. HSE06 often makes so wide a gap too narrow, by a few tenths of an eV or, in the widest, by over 2 eV, so levels may lie further from one edge or both than is given, and one just inside the true gap may be missed. The edges' error also passes into the formation energies of charged states, and of those with a shallow or localised carrier.", "The remaining notes are on the crystal's structure and ground state.", "r²SCAN puts Cu's and Ag's filled d levels too high, so such a compound's gap is typically 0.6 to 1.1 eV too narrow, and can close."], "caution": "The crystal's structure or ground state is in some doubt; see the notes after the results.", "structure": {"cell": {"a": 7.941, "b": 10.835, "c": 20.786}, "sites": [["Ag", "8a", 0, 0, 0], ["Al", "8a", 0, 0, 0.3304], ["P", "16b", 0.1132, 0.4408, 0.671], ["S", "16b", 0.0054, 0.2762, 0.8421], ["S", "16b", 0.0205, 0.2442, 0.5043], ["S", "16b", 0.0297, 0.265, 0.6643]], "relaxed_in": "r²SCAN", "starting_structure": "a guess, made by putting other elements into another crystal's structure, and relaxing or resizing it with learned potentials"}, "values": {"host_band_gap_eV": 3.16, "stable_charges": [1, -1], "transition_levels": [{"charges": "+1/-1", "above_valence_band_eV": 1.7, "below_conduction_band_eV": 1.47}], "formation_energy_with_fermi_level_at_valence_band_top_eV": {"+1": -0.02, "0": 2.03, "-1": 3.37}, "formation_energy_with_fermi_level_in_mid_gap_eV": 1.56, "growth_for_these_energies": {"favours_the_defect": "most", "chemical_potentials_from_elements_at_0_K_eV": {"H": -0.71}, "in_equilibrium_with": ["H₂ gas at 1000 K and 1 bar"]}, "capture_of_a_carrier": {"charge_before": 0, "captures": "electron", "zero_phonon_line_eV": 1.83, "relaxation_energy_eV": 0.94, "mean_phonon_energy_meV": 41, "huang_rhys_factor": null, "classical_barrier_to_nonradiative_capture_eV": 0.21, "emission_peak_if_radiative_eV": 0.89, "emission_width_at_300_K_eV": 0.57}}, "ground_state": {"method": "r²SCAN", "program": "our DFT code", "energy_above_hull_meV_per_atom": 0, "magnetic_order": "none"}, "notes_on_the_results": {"notes": ["Aligned by the mean electrostatic potential, HSE06's valence-band top lies 0.50 eV below r²SCAN's, and its conduction-band bottom 0.20 eV above r²SCAN's, whose gap is 2.46 eV with the supercell's settings. Unless it is said below, a deep level stays put while those edges move, so its depth changes by that edge's shift.", "The level (+1/−1) takes more than one electron at once (negative U), and there the charge 0 lies 0.36 eV higher.", "At a charge of +1, it has 1 S at 1.35 Å, and one Ag atom has moved 1.7 Å off its site. At a charge of −1, it has 1 S at 1.35 Å, and 2 S atoms have moved 0.6 to 0.7 Å off their sites.", "At a charge of 0 the defect can capture an electron from the conduction-band bottom, which frees 1.83 eV. The atoms then move, by 7.3 amu^½ Å in mass-weighted distance, and give 0.94 eV to phonons, so the emission peaks at 0.89 eV. Of that relaxation, 0.15 eV is the correction for the cell's size, mostly for the ions' polarisation beyond it. The motion and its forces are only those within the cell. By the forces that set off that motion, the phonons' mean energy is 41 meV, and so the Huang–Rhys factor is 23. That makes the band 0.46 eV wide at half its height in the cold, and 0.57 eV at 300 K. The two states' parabolas cross 0.21 eV up, which is the classical barrier to capture without light. Any error in HSE06's gap passes into these energies. This capture is at the level (0/−1), 1.33 eV above the valence-band top and 1.83 eV below the conduction-band bottom. That isn't among the levels above, since the state at a charge of 0 misses being stable by 0.36 eV where it comes nearest. In that state, with one unpaired electron and 71% of the atoms' spin on one P and two S, it has 1 S at 1.35 Å. Stiff modes rule the phonons' mean energy, and far softer ones the atoms' motion, so that Huang–Rhys factor can't be trusted. The electron is taken from its band's edge, though by this method it first traps itself in this crystal, by perhaps 0.22 eV, which would lower the zero-phonon line by as much. In our tests in GaN, this method's emission peaks were 0.15 to 0.9 eV too low.", "H is bonded at −1 as it is at +1, so it isn't a hydride there, and the two electrons are on the host.", "H₂ is taken as no richer than at 1000 K and 1 bar, and all else is at 0 K. Steam and hydrogen's other gaseous compounds are counted only as solids at 0 K, so in a crystal that hydrogen reduces easily the true formation energy is higher. With the Fermi level less than 0.02 eV above the valence-band top its energy is below zero, so it would form until it had pushed the Fermi level back.", "The remaining notes are on the crystal's structure and ground state.", "Only estimates put some other structures of this formula higher, so one may still be lower. They rest on stored DFT results in our DFT code's r²SCAN+rVV10, shifted by a fit to the scale of our DFT code's r²SCAN. Only the shift depends on structures that a learned potential relaxed."], "on_the_method": {"known_error": "This sort of defect wasn't checked systematically, but donors' levels deeper than 0.1 eV were 0.4 eV from measured ones on average, and anion vacancies' 0.6 eV; formation energies were 0.5 eV off for Schottky and Frenkel pairs, nearly all in halides, and a like calculation of neutral oxygen vacancies was 0.8 eV off."}}, "run_times": {"this_property": ["Our DFT code, r²SCAN single point (20 atoms, 32 k-points): 20 s on 4 vCPUs (Intel Xeon).", "Our DFT code, HSE06 single point with band energies (20 atoms, 32 k-points, bands at 1 k-point): 3.0 min on 16 vCPUs (Intel Xeon).", "Our DFT code, r²SCAN single point with band energies (20 atoms, 63 k-points, bands at 4 k-points): 21 s on 4 vCPUs (Intel Xeon).", "Our DFT code, r²SCAN DFPT Γ-point phonons, permittivity and Born charges with their ground state (20 atoms, 32 k-points, further k-points of its own for the field's response): 69 s on 16 vCPUs (Intel Xeon).", "pydefect, finite-size charge corrections, 16 runs: 2 to 4 s each on 4 vCPUs (AMD EPYC), summing to 48 s.", "Its runs, timed or not, include those on the perfect crystal, and any on an element, but not those behind its hull of competing phases."]}}